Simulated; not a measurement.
{"formula": "Ag2Sn3Br8", "space_group": "C2/m", "property": "Mössbauer parameters", "of": {"nucleus": "119Sn"}, "method": {"name": "r²SCAN+rVV10", "program": "dft", "known_error": "In our tests its isomer shifts missed 27 measured ones by 0.12 mm/s on average, and its splittings were typically a quarter off, and too large for tin(II)."}, "notes": ["The parameters are for atoms at rest. Velocities are for the γ ray of 23.87 keV. The splitting has the sign of eQVzz, for the excited level's tabulated quadrupole moment Q of −132 mb (Stone, IAEA, INDC(NDS)-0833, 2021). A site's number counts its element's sites in the structure's order.", "The isomer shift is against CaSnO₃ or SnO₂, from the density at the nucleus by a straight line that is fitted to the measured shifts of 27 sites. How well it ranks similar crystals hasn't been tested.", "Spin–orbit coupling is left out, which can move the gradients at and beside Sn. In our tests it moved some heavy elements' by next to nothing, and Bi's in Bi₂Se₃ by over half.", "The remaining notes are on the crystal's structure and ground state.", "r²SCAN+rVV10 puts Cu's and Ag's filled d levels too high, so such a compound's gap is typically 1 to 2 eV too narrow, and can close."], "values": {"sites": {"Sn1": {"isomer_shift_mm_per_s": 4.26, "quadrupole_splitting_mm_per_s": -0.21, "Vzz_1e21_V_per_m2": 2.52, "asymmetry": 0.2, "Vzz_axis": "at 74° to its shortest bond (to Br)"}, "Sn2": {"isomer_shift_mm_per_s": 4.23, "quadrupole_splitting_mm_per_s": -0.23, "Vzz_1e21_V_per_m2": 2.65, "asymmetry": 0.45, "Vzz_axis": "at 49° to its shortest bond (to Br)"}}, "mean_isomer_shift_mm_per_s": 4.24}, "structure": {"cell": {"a": 13.514, "b": 8.687, "c": 7.624, "beta": 112.44}, "sites": [["Ag", "4i", 0.3815, 0, 0.9337], ["Sn", "2a", 0, 0, 0], ["Sn", "4h", 0, 0.2507, 0.5], ["Br", "4i", 0.1389, 0, 0.7713], ["Br", "4i", 0.3685, 0, 0.2711], ["Br", "8j", 0.1283, 0.2449, 0.26]], "relaxed_in": "r²SCAN+rVV10", "starting_structure": "a calculated one from the Alexandria database"}, "ground_state": {"method": "r²SCAN+rVV10", "program": "dft", "energy_above_hull_meV_per_atom": 51, "magnetic_order": "none"}, "notes_on_the_results": {"notes": ["By Löwdin's projections, Sn1's valence shell holds 1.98 s and 1.44 p electrons, of which the p orbital along the axis of Vzz holds 0.46 electrons, and the two across it 0.49 each on average; Sn2's valence shell holds 1.97 s and 1.43 p electrons, of which the p orbital along the axis of Vzz holds 0.46 electrons, and the two across it 0.49 each on average. These counts move charge from anions to cations, so they compare only between sites with like neighbours, and to about 0.03 electron. In our tests an imbalance of under 0.2 electron followed the gradient poorly. In a few test crystals an s electron was worth about +3.6 mm/s of shift, and a p electron −0.4."]}, "run_times": {"this_property": ["r²SCAN+rVV10 single point with electric field gradients (13 atoms, 105 k-points): 22 s on 16 vCPUs (Intel Xeon).", "r²SCAN+rVV10 single point (13 atoms, 105 k-points): 20 s on 16 vCPUs (Intel Xeon).", "Together these used 11 vCPU-minutes."]}}